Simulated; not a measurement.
{"formula": "Sr3Mg2", "space_group": "P4/mbm", "property": "electric field gradients and quadrupole couplings", "method": {"name": "r²SCAN", "program": "dft", "known_error": "In our tests on 74 crystals, 83 quadrupole couplings of various elements lay typically 10% from the measured ones, and within 25% four times in five, though small ones can be far off."}, "notes": ["The gradients are for atoms at rest. Vzz is the tensor's principal value of largest size. A coupling is the size of eQVzz/h, for the isotope's tabulated quadrupole moment Q (Stone, IAEA, INDC(NDS)-0833, 2021). A site's number counts its element's sites in the structure's order."], "caution": "Some of these results are doubtful; see the notes after them.", "structure": {"cell": {"a": 9.351, "c": 4.884}, "sites": [["Sr", "2a", 0, 0, 0], ["Sr", "4h", 0.1696, 0.6696, 0.5], ["Mg", "4g", 0.3798, 0.8798, 0]], "relaxed_in": "r²SCAN", "starting_structure": "a calculated one from the Alexandria database"}, "values": {"sites": {"Sr1": {"Vzz_1e21_V_per_m2": 1.99, "asymmetry": 0.0, "isotope": "87Sr", "quadrupole_coupling_size_MHz": 14.6, "highest_NQR_line_MHz": 2.44}, "Sr2": {"Vzz_1e21_V_per_m2": 2.82, "asymmetry": 0.33, "isotope": "87Sr", "quadrupole_coupling_size_MHz": 20.8, "highest_NQR_line_MHz": 3.44}, "Mg": {"Vzz_1e21_V_per_m2": -0.43, "asymmetry": 0.4, "Vzz_axis": "at right angles to c (towards a neighbouring Mg)", "isotope": "25Mg", "quadrupole_coupling_size_MHz": 2.05, "highest_NQR_line_MHz": 0.598}}}, "ground_state": {"method": "r²SCAN", "program": "dft", "energy_above_hull_meV_per_atom": 56, "magnetic_order": "none"}, "notes_on_the_results": {"notes": ["At Sr1 and Sr2, a coarser mesh of k-points may change the gradient by up to a quarter, or by 0.04 × 10²¹ V/m² where it is small.", "The remaining notes are on the crystal's structure and ground state.", "Another structure of this formula, one from Alexandria in space group P4/mmm, lies 22 meV per atom below the crystal."]}, "run_times": {"this_property": ["r²SCAN single point with electric field gradients, 2 runs (10 atoms): 4 s (448 k-points) and 8 s (980 k-points) on 16 vCPUs (AMD EPYC)."]}}